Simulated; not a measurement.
{"formula": "Ag3CrF7", "space_group": "Cm", "property": "magnetic ground state among collinear orders", "method": {"name": "r²SCAN", "program": "dft", "known_error": "On oxides and halides that come out as metals without a U in our tests, it told rightly whether a magnet has a net moment or is an antiferromagnet in 25 of 44, and gave moments to 32 of 38 that have no magnetic order. Its competing phases and elements may have used any of our builds. Put on one zero, their energies agreed within 0.13 meV per atom in nine of ten, but about one magnetic run in fifty ended in another state."}, "notes": ["The moments are spins alone, and a site's is that within a sphere whose radius is about 0.4 of its atom's shortest bond.", "A label such as Ag1 counts that element's sites, in the structure's order.", "The polarisation is averaged over about 0.1 eV.", "Without a U, r²SCAN can turn an insulating oxide or halide with moments into a metal.", "r²SCAN can give a metal moments that are too large, or that the real one lacks, and can choose the wrong order."], "caution": "Some of these results are doubtful; see the notes after them.", "structure": {"cell": {"a": 8.043, "b": 7.359, "c": 5.89, "beta": 121.73}, "sites": [["Ag", "2a", 0, 0, 0], ["Ag", "4b", -0.0002, 0.245, 0.5836], ["Cr", "2a", 0.4995, 0, 0.0771], ["F", "2a", 0.3556, 0, 0.2458], ["F", "2a", 0.6184, 0, 0.8703], ["F", "2a", 0.9945, 0, 0.3836], ["F", "4b", 0.1574, 0.317, 0.3076], ["F", "4b", 0.3405, 0.1897, 0.8473]], "relaxed_in": "r²SCAN", "starting_structure": "a calculated one from the Alexandria database"}, "values": {"magnetic_order": "ferromagnetic", "kind_of_order_is_decided_in_this_method": true, "net_moment_μB_per_formula_unit": 2.0, "magnetisation_T": 0.16, "site_moments_μB": {"Ag1": -0.04, "Ag2": -0.2, "Cr": 2.15, "F3": -0.13}, "spin_polarisation_at_fermi_level_percent": 100, "whole_band_gap_of_the_insulating_spin_eV": 2.4, "list_of_orders": [{"order": "parallel spins", "energy_meV_per_magnetic_atom": 0}, {"order": "spins opposed in all of the Cr–Cr pairs at 5.45 Å and none at 5.89 Å", "energy_meV_per_magnetic_atom": 38}, {"order": "spins opposed in none of the Cr–Cr pairs at 5.45 Å and all at 5.89 Å", "energy_meV_per_magnetic_atom": 55}, {"order": "spins opposed in all of the Cr–Cr pairs at 5.45 Å and all at 5.89 Å", "energy_meV_per_magnetic_atom": 60}]}, "ground_state": {"method": "r²SCAN", "program": "dft", "energy_above_hull_meV_per_atom": 25}, "notes_on_the_results": {"notes": ["By their coarse meshes of k-points, the list's energies can be several meV off.", "The crystal lies 25 meV per atom above another structure of this formula, one built by analogy with a form of Ag₂NiCrF₇, in space group Cmmm.", "This is the lowest state found from 13 collinear starts. The list's distances and energies, per Cr, are from rougher runs with fewer k-points, on the structure relaxed from parallel spins. With the two compared states relaxed and with the full k-points, the best other state lies 31 meV per Cr higher. The list leaves out further states, from +68 up.", "The ground state's Fermi level lies about 0.2 eV below a gap of about 1.7 eV, with 1 hole between them for every 11 atoms. It is a half-metal, with its gap in the minority spin."]}}